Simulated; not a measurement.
{"formula": "Ti3FeRh4", "space_group": "C2/m", "property": "electric field gradients and quadrupole couplings", "method": {"name": "r²SCAN", "program": "dft", "known_error": "In our tests on 74 crystals, none a known magnet or with a U, 83 quadrupole couplings lay typically 10% from the measured ones, but small ones can be far off, and in four salts with nearly degenerate d orbitals Fe's Mössbauer splittings were mostly 1.6 to 3 times too large."}, "notes": ["The gradients are for atoms at rest. Vzz is the tensor's principal value of largest size. A coupling is the size of eQVzz/h, for the isotope's tabulated quadrupole moment Q (Stone, IAEA, INDC(NDS)-0833, 2021). A site's number counts its element's sites in the structure's order.", "The gradients are those of the magnetic state, whose order, uneven filling of the orbitals or slight distortion can give a site a gradient or an asymmetry that the structure's symmetry forbids. Where it makes a site's atoms differ, the largest is given. An NQR line leaves out the hyperfine field of that order, which would split it.", "The remaining notes are on the crystal's structure and ground state.", "r²SCAN puts the magnetic metals Cr, Fe and Co too low in energy beside many of their compounds, so one that has been made can seem unstable, most of all where that element is among its competing phases.", "r²SCAN can give a metal moments that are too large, or that the real one lacks, and can choose the wrong order."], "caution": "Some of these results are doubtful; see the notes after them.", "structure": {"cell": {"a": 7.944, "b": 4.131, "c": 7.835, "beta": 117.18}, "sites": [["Ti", "2a", 0, 0, 0], ["Ti", "4i", 0.2175, 0, 0.7251], ["Fe", "2d", 0, 0.5, 0.5], ["Rh", "4i", 0.1359, 0, 0.3642], ["Rh", "4i", 0.3838, 0, 0.116]], "relaxed_in": "r²SCAN", "starting_structure": "a calculated one from the Alexandria database"}, "values": {"sites": {"Ti1": {"Vzz_1e21_V_per_m2": 1.25, "asymmetry": 0.95, "Vzz_axis": "at 47° to its shortest bond (to Rh)", "isotope": "49Ti", "quadrupole_coupling_size_MHz": 7.44, "highest_NQR_line_MHz": 1.44}, "Ti2": {"Vzz_1e21_V_per_m2": 0.52, "asymmetry": 0.46, "Vzz_axis": "towards a neighbouring Rh", "isotope": "49Ti", "quadrupole_coupling_size_MHz": 3.13, "highest_NQR_line_MHz": 0.657}, "Fe": {"Vzz_1e21_V_per_m2": 6.2, "asymmetry": 0.27}, "Rh1": {"Vzz_1e21_V_per_m2": 6.5, "asymmetry": 0.01}, "Rh2": {"Vzz_1e21_V_per_m2": -4.0, "asymmetry": 0.99}}}, "ground_state": {"method": "r²SCAN", "program": "dft", "energy_above_hull_meV_per_atom": 26, "magnetic_order": "ferromagnetic", "kind_of_order_is_decided_in_this_method": false}, "notes_on_the_results": {"notes": ["At Fe, Rh1 and Rh2, a coarser mesh of k-points may change the gradient by up to a quarter, or by 0.04 × 10²¹ V/m² where it is small.", "Where the asymmetry is near 1, Vzz's sign and axis say little.", "The remaining notes are on the crystal's structure and ground state.", "The crystal's relaxation began in space group R-3m with 8 atoms in the primitive cell, and didn't keep that symmetry.", "The magnetic order is undecided, since an order that lay near or below parallel spins in rougher runs has no final run on this structure."]}, "run_times": {"this_property": ["r²SCAN single point with electric field gradients, 2 runs (16 atoms, spin-polarised): 2.1 min (384 k-points) and 2.5 min (832 k-points) on 16 vCPUs (AMD EPYC)."]}}